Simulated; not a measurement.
{"formula": "KTlPtF6", "space_group": "P-31c", "property": "effective masses", "method": {"name": "r²SCAN without spin–orbit coupling or phonons, as the bare bands' conductivity masses, averaged over each edge's carriers at 300 K", "program": "The DFT code and BoltzTraP2 26.3.1"}, "notes": ["A carrier's mass is the harmonic mean over directions.", "The distance to the next band is the least at one k-point, among the states within 0.1 eV of the edge.", "Coordinates of k are in the reciprocal axes of the conventional cell.", "The remaining notes are on the crystal's structure and ground state.", "In our tests on compounds of Rh, Ir, Pd, Pt or Au with oxygen or a halogen, the gap in r²SCAN was typically 30 to 50% narrower than HSE06's, which may itself be too wide."], "caution": "Some of these results are doubtful; see the notes after them.", "values": {"electron_mass_mₑ": 3.4, "electron_masses_by_direction_mₑ": {"in the ab plane": 3.6, "along c": 3.0}, "electron_density_of_states_mass_mₑ": 7.4, "effective_density_of_conduction_states_at_300_K_per_cm3": 5e+20, "conduction_bottom_at": "M", "distance_to_the_next_conduction_band_eV": 0.0, "hole_mass_mₑ": 1.8, "hole_masses_by_direction_mₑ": {"in the ab plane": 1.8, "along c": 2.0}, "hole_density_of_states_mass_mₑ": 2.7, "effective_density_of_valence_states_at_300_K_per_cm3": 1.1e+20, "valence_top_at": "near k = (0.67, −0.33, 0.32)", "distance_to_the_next_valence_band_eV": 0.25}, "structure": {"cell": {"a": 6.461, "c": 9.133}, "sites": [["K", "2c", "1/3", "2/3", 0.25], ["Tl", "2b", 0, 0, 0], ["Pt", "2d", "2/3", "1/3", 0.25], ["F", "12i", 0.0821, 0.4157, 0.6318]], "relaxed_in": "r²SCAN", "starting_structure": "a calculated one from the Alexandria database"}, "ground_state": {"method": "r²SCAN", "program": "dft", "energy_above_hull_meV_per_atom": 43, "magnetic_order": "none"}, "notes_on_the_results": {"on_the_method": {"known_error": "We have no test on bands as narrow as its electrons', whose masses depend strongly on the functional, and whose real carriers often hop as small polarons."}}, "run_times": {"this_property": ["r²SCAN single point with band energies (18 atoms, 24 k-points, bands at 32 k-points): 28 s on 4 vCPUs (Intel Xeon).", "r²SCAN single point with band energies, 4 runs (18 atoms, 24 k-points): from 15 s (bands at 108 k-points) to 29 s (bands at 320 k-points) on 16 vCPUs, summing to 88 s.", "BoltzTraP2, band interpolation and Boltzmann transport (18 atoms, 10 bands, 307 irreducible k-points): 6 s on 4 vCPUs (AMD EPYC).", "Together these used 26 vCPU-minutes."]}}